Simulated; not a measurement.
{"step": "RuHCl3* → RuCl3* + H*", "face": "RuAl(100)", "about": "Part of a network of reactions for the thermal atomic layer deposition of RuAl on itself. The slab was cut from the crystal at rev-vdW-DF2's lattice (a = 2.993 Å), and is 8.8 Å thick, with its lowest 57% of atoms held and Al outermost. In rev-vdW-DF2 it had the lowest surface energy of 8 endings of 5 low-index faces that aren't polar, each in its smallest cell, at chemical potentials midway between those of the film's equilibria with its two neighbouring solids. In rev-vdW-DF2's tests of this slab with Cl, CO and an adatom, a finer k-mesh than the energies' moved an energy of adsorption by up to 0.02 eV (0.9%), a wider cell (where the site was the same) by 0.02 eV (0.9%), and more held layers by 0.02 eV (1.2%), where the percentages are of those energies' mean size.", "method": "Plane-wave PAW DFT in our DFT code. rev-vdW-DF2 made the structures and vibrations, from starts that learned potentials proposed, and r²SCAN+rVV10, optB88-vdW and RPBE are single points on those structures. optB88-vdW is close kin to rev-vdW-DF2, so their agreement shows little, and RPBE has no dispersion, so it binds large fragments too weakly. A star marks what is adsorbed. Each fragment is alone in its cell on a clean face, where a film that grows is crowded and rough. Energies are electronic, with no zero-point energy unless they say so. The slab is Al48Ru36, with its lowest 48 atoms held, in a cell of 1.07 nm² by 25 Å, with a dipole correction. Its k-mesh is 2×2 shifted for structures and 3×3 for energies, which are extrapolated from a Gaussian smearing of 0.2 eV. Each energy had a search for lower electronic states. rev-vdW-DF2's also tested for a magnet, and the other methods have spin only where it found one. Wavenumbers are with the slab held still, so by the reduced mass the stretch of a bond to one of its atoms is too low, by up to about half where that atom is much the lighter. Reactants and products are each at their lowest found, and apart, from runs that aren't among those timed here. Atoms count as bonded within 1.22 times the sum of their covalent radii plus 0.1 Å, and hollows of different stacking aren't told apart.", "search": "The learned potential PET-MAD began 18 scans and 40 guesses with the bonds half made, and refined the lowest, which it also tried at 24 other places. Another learned potential climbed from 32 copies of the lowest tops. DFT tried 2 of the lowest paths, and a lower one may exist. Moves between sites and conformers are taken to be faster than the step. One calculator jumped between all these structures, which is the likely cause of any warning on its trajectory's energy.", "known_errors": ["Against 15 barriers of small molecules on Ru, Rh, Ir and NiAl, derived from measurements (three are those of functionals that match molecular beams, one of them RPBE), the mean absolute error was 0.41 eV (46% of the mean size) in rev-vdW-DF2, 0.50 (55%) in r²SCAN+rVV10, 0.35 (39%) in optB88-vdW and 0.16 (18%) in RPBE. On average rev-vdW-DF2 put the 7 from the gas 0.56 eV (77%) too low, the 5 splittings on the surface 0.29 eV (31%) too low and the 3 recombinations 0.28 eV (22%) too high. In rev-vdW-DF2, 29 differences between them of over 0.2 eV (0.87 on average) were 58% off, and 86% had the right sign. So rev-vdW-DF2 missed our pass mark (0.2 eV and 25%, with differences under 50% off and 85% right in sign). RPBE met it. Trends between faces are barely tested. No measured case had a halogen, a precursor or a large ligand, or was on Mo or a silicide.", "In all 26 whole reactions that were checked against tabulated enthalpies (of metal halides, carbonyls and RuO₄), all four methods put the way from the gaseous precursor to the film too far uphill, by a mean 1.6 to 1.9 eV a molecule (47% to 57% of the mean size). Their spread doesn't show this error, and how it's shared among the steps is unknown.", "A random 162 steps were searched again on PET-MAD alone, about three times as hard and from another seed. In rev-vdW-DF2 its top was over 0.1 eV lower (about 14% of a typical barrier) in 24, and that much higher in 11. Only 10 of the lower ones were converged saddles that lead to the products, and those were at most 0.5 eV lower.", "As a test of the program alone, VASP made r²SCAN+rVV10 single points on the same structures for 1099 steps of smaller fragments without spin. Its barriers differed from our DFT code's by a mean 0.004 eV (0.6% of their mean size), and by at most 0.03."], "outcome": "The top is a saddle that was converged on DFT's forces, with a negative curvature along its mode. DFT relaxations from its two sides gave the structures before and after it. Those could stop at 0.05 eV/Å, so either may be a shelf and no true minimum.", "top_above_the_reactants_eV": {"rev-vdW-DF2": 1.28, "r²SCAN+rVV10": 1.44, "optB88-vdW": 1.31, "RPBE": 1.32, "range": "0.16 eV, 12% of their mean size (0.16 eV without RPBE)"}, "reaction_energy_eV": {"rev-vdW-DF2": 0.8, "r²SCAN+rVV10": 1.12, "optB88-vdW": 0.71, "RPBE": 0.67, "range": "0.45 eV, 55% of their mean size (0.41 eV without RPBE)", "signs": "agree"}, "rates": {"about": "By transition-state theory, at kT/h over the highest in free energy of the top and the two sides, with no tunnelling, diffusion or count of equivalent paths. Where two fragments meet, a constant is per site, and is to be multiplied by both coverages. The adsorbate's atoms vibrate harmonically on a rigid slab, with imaginary modes and those under 50 cm⁻¹ raised to that, which understates the entropy of what is loosely bound.", "°C": [200, 300, 400], "forward": {"rev-vdW-DF2_zero_point_change_to_the_top_eV": -0.11, "rev-vdW-DF2_prefactor_over_the_top_at_300_°C_per_s": "3.3e+13", "log10_rate_constant_per_s": {"rev-vdW-DF2": [0.9, 3.2, 4.8], "r²SCAN+rVV10": [-0.7, 1.8, 3.6], "optB88-vdW": [0.6, 2.9, 4.6], "RPBE": [0.5, 2.8, 4.5], "range": [1.6, 1.4, 1.2], "range_without_RPBE": [1.6, 1.4, 1.2]}}, "backward": {"rev-vdW-DF2_zero_point_change_to_the_top_eV": -0.05, "rev-vdW-DF2_prefactor_over_the_top_at_300_°C_per_s": "5.9e+12", "log10_rate_constant_per_s": {"rev-vdW-DF2": [8.1, 8.9, 9.5], "r²SCAN+rVV10": [9.9, 10.4, 10.8], "optB88-vdW": [6.9, 7.9, 8.7], "RPBE": [6.3, 7.4, 8.3], "range": [3.6, 3.0, 2.5], "range_without_RPBE": [3.0, 2.5, 2.1]}}}, "in_rev-vdW-DF2": {"apart": {"RuHCl3*": "Ru to 4 Al; Cl to 1 Al (×3); H to 1 Al", "RuCl3*": "Ru to 4 Al and 1 Ru; Cl to 1 Al (×3)", "H*": "H to 1 Al"}, "along_the_path": {"before": {"eV_against_the_top_on_the_structures_mesh": -1.25, "parting_Ru1–H5_Å": 1.65, "bonded": "Ru to 4 Al; Cl to 1 Al (×3); H to 1 Al"}, "top": {"eV_against_the_top_on_the_structures_mesh": 0.0, "parting_Ru1–H5_Å": 2.05, "bonded": "Ru to 4 Al and 1 Ru; Cl to 1 Al (×3); H to 1 Al and 1 Ru"}, "after": {"eV_against_the_top_on_the_structures_mesh": -0.45, "parting_Ru1–H5_Å": 3.31, "bonded": "Ru to 4 Al and 1 Ru; Cl to 1 Al (×3); H to 1 Ru"}}, "at_the_top": {"bonds_to_the_slab_Å": {"Ru1–Al(s)": [2.43, 2.47, 2.9, 3.02], "Ru1–Ru(s)": [3.01], "Cl2–Al(s)": [2.24], "Cl3–Al(s)": [2.42], "Cl4–Al(s)": [2.27], "H5–Ru(s)": [1.85], "H5–Al(s)": [1.86]}, "own_bonds_Å": {"Ru1–Cl3": 2.39, "Ru1–Cl4": 2.42}, "bader_charge_e": -3.04, "bader_charges_e": {"Ru1": -0.46, "Cl2": -0.81, "Cl3": -0.68, "Cl4": -0.73, "H5": -0.37}, "work_function_eV": {"clean": 3.36, "with_it": 4.6}, "d_band_centre_of_the_bonded_atoms_when_clean_eV": -1.24, "largest_move_of_a_slab_atom_Å": 0.25, "wavenumbers_cm-1": "508i 42 48 78 93 109 129 150 163 222 247 261 283 772 1164", "structure_Å": "Ru1 0.00 0.00 1.71; Cl2 -0.77 2.75 2.44; Cl3 2.19 0.59 2.47; Cl4 -2.31 -0.36 2.34; H5 1.39 -1.06 0.63; Ru(s) -0.47 0.32 -1.25; Al(s) -0.85 2.36 0.24; Al(s) 1.67 0.90 0.13; Al(s) -2.55 -0.10 0.10; Al(s) -0.22 -1.86 0.16; Ru(s) 1.96 -1.31 -1.11"}}, "doubts": ["Some of these results are doubtful; see the notes after them."], "notes_on_the_results": {"doubts": ["RuCl3* is 0.34 eV higher in rev-vdW-DF2 in the lowest pose found with no bond past the usual limit."]}, "run_times": ["a search for a fragment's poses with the learned potential PET-MAD (89 atoms): 409 s on 16 vCPUs (AMD EPYC).", "a search for a step's saddles with the learned potential PET-MAD (89 atoms): 405 s on 16 vCPUs (AMD EPYC).", "rev-vdW-DF2 search for a saddle and its ends in our DFT code, with the learned potential PET-MAD choosing the steps (89 atoms): 1,768 s on 16 vCPUs (AMD EPYC).", "rev-vdW-DF2 relaxation of a slab in our DFT code (84 atoms): 28 s on 16 vCPUs (AMD EPYC).", "rev-vdW-DF2 single point on a slab in our DFT code, with a search for lower electronic states, 3 runs (84 to 89 atoms): 19 to 407 s each on 16 vCPUs (AMD EPYC).", "r²SCAN+rVV10 single point on a slab in our DFT code, with a search for lower electronic states, 2 runs (84 to 89 atoms): 89 to 156 s each on 16 vCPUs (AMD EPYC).", "optB88-vdW single point on a slab in our DFT code, with a search for lower electronic states, 2 runs (84 to 89 atoms): 42 to 60 s each on 16 vCPUs (AMD EPYC).", "RPBE single point on a slab in our DFT code, with a search for lower electronic states, 2 runs (84 to 89 atoms): 21 to 29 s each on 16 vCPUs (AMD EPYC).", "searches for saddles and their ends with a learned potential, and not DFT (89 atoms): 16 s on one shared H100.", "rev-vdW-DF2 force constants of an adsorbate by finite differences in our DFT code (89 atoms): 605 s on 16 vCPUs (AMD EPYC)."]}